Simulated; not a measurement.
{"formula": "CeInCl4", "space_group": "C2/c", "property": "band gap", "method": {"name": "HSE06, without phonons or spin–orbit coupling", "program": "dft", "known_error": "We have no test on such magnets, and in our tests on 44 magnetic insulators of 3d metals HSE06 missed the measured gap by 0.7 eV on average."}, "notes": ["HSE06 with spin–orbit coupling isn't set up here for magnets.", "Spin–orbit coupling, which is left out, splits a partly filled f shell, and may change this gap markedly.", "Coordinates of k are in the reciprocal axes of the conventional cell.", "The remaining notes are on the crystal's structure and ground state.", "r²SCAN+U can choose the wrong magnetic order, or give one to a crystal that really has none."], "caution": "The crystal's structure or ground state is in some doubt; see the notes after the results.", "structure": {"cell": {"a": 16.633, "b": 6.813, "c": 7.367, "beta": 107.57}, "sites": [["Ce", "4c", 0.25, 0.25, 0], ["In", "4e", 0, 0.2371, 0.25], ["Cl", "8f", 0.0963, 0.0892, 0.9689], ["Cl", "8f", 0.1882, 0.417, 0.6376]], "relaxed_in": "r²SCAN+U (U = 1 eV on Ce)", "starting_structure": "a calculated one from the Alexandria database"}, "values": {"band_gap_eV": 4.07, "gap_type": "indirect", "valence_top_at": "Γ", "conduction_bottom_at": "zone-boundary point k = (0.5, 0.5, 0)", "least_direct_gap_eV": 4.14, "least_direct_gap_at": "Γ", "band_gap_with_spin_orbit_eV": null, "sizes_of_the_largest_moments_within_atomic_spheres_μB": {"Ce": 0.98}}, "ground_state": {"method": "r²SCAN+U", "program": "dft", "energy_above_hull_meV_per_atom": 50, "band_gap_eV": 2.13, "magnetic_order": "antiferromagnetic", "kind_of_order_is_decided_in_this_method": false}, "notes_on_the_results": {"notes": ["The remaining notes are on the crystal's structure and ground state.", "The magnetic order is undecided, since the lowest states are too close to rank with confidence.", "The gap depends on the order: in r²SCAN+U and on the same k-points, another state, with a net moment of 1.0 μB per formula unit, has a gap that is 0.08 eV narrower."]}, "run_times": {"this_property": ["HSE06 single point with band energies (12 atoms, 16 k-points, bands at 3 k-points, spin-polarised): 12 min on 16 vCPUs (AMD EPYC)."]}}